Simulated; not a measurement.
{"formula": "Sc4Co3Zn", "space_group": "P4/mmm", "property": "orbital make-up of the electronic states", "method": {"name": "r²SCAN, with Löwdin's projections of the states", "program": "our DFT code", "known_error": "In our tests on 61 crystals, our DFT code and VASP agreed within 0.05 eV on a centre and 1 point on a share nine times in ten, but another choice of orbitals often changes a share by 10 to 60% of itself, and typically moves a centre by 0.1 eV, or by 0.3 for an early metal's d and 0.7 for a metal's p."}, "notes": ["Our DFT code projects the states on free atoms' orbitals, made orthogonal by Löwdin's method, and our own script averages over energy, so counts and shares are approximate.", "A shell's centre is the mean energy of the middle 80% of its filled states, over all its element's atoms, and its marks are the means around their 10% and 90% points. Its count includes its share of the bonds, so a formally empty shell has one too.", "In our tests against measurement (in arXiv:1505.05245 and arXiv:2007.11150), r²SCAN put the d states of Zn and Cd 1.6 to 3.2 eV too high.", "Energies are from the Fermi level, and states are counted down to −12 eV, or −17 for Sc 3d and Zn 3d. A shell may have gaps between its marks, so its centre is a mean and needn't be a level. Weight in a distant band can pull a mark far out, and the centre too.", "Densities of states are of both spins, and are converged to about 5%, except beside narrow peaks and in dips. Those at the Fermi level are averaged over about 0.1 eV, so beside a steep edge they take in its tail.", "The rest of the states lies in shells that aren't named, such as most elements' outer s, or in no orbital, as between the atoms. Most metals' empty p shells aren't projected on, so their neighbours' counts and shares take in part of that weight.", "The d shell of Sc is wide enough to take in part of the neighbours' states, so its weight in the filled states and at the Fermi level can be too high.", "The remaining notes are on the crystal's structure and ground state.", "r²SCAN puts the magnetic metals Cr, Fe and Co too low in energy beside many of their compounds, so one that has been made can seem unstable, most of all where that element is among its competing phases.", "r²SCAN can give a metal moments that are too large, or that the real one lacks, and can choose the wrong order."], "caution": "The crystal's structure or ground state is in some doubt; see the notes after the results.", "values": {"filled_shells": {"Sc 3d": {"electrons_per_atom": 2.0, "centre_eV": -1.71, "lower_mark_eV": -3.6, "upper_mark_eV": -0.4}, "Co 3d": {"electrons_per_atom": 7.9, "centre_eV": -1.89, "lower_mark_eV": -3.0, "upper_mark_eV": -0.9}, "Zn 3d": {"electrons_per_atom": 9.9, "centre_eV": -7.3, "lower_mark_eV": -7.3, "upper_mark_eV": -7.3}}, "states_at_the_fermi_level_per_eV_per_atom": 0.56, "mean_states_per_eV_per_atom_in_ranges_from_the_fermi_level": {"−1.5 to 0 eV": 1.17, "−0.3 to 0 eV": 0.54, "0 to 0.3 eV": 0.5, "0 to 1.5 eV": 0.56}, "shares_at_the_fermi_level_percent": {"Sc 3d": 49, "Co 3d": 21, "the rest": 30}, "states_at_the_fermi_level_per_eV_per_atom_of_its_element": {"Sc 3d": 0.54, "Co 3d": 0.31, "Zn 3d": 0.02}}, "structure": {"cell": {"a": 4.511, "c": 6.461}, "sites": [["Sc", "4i", 0, 0.5, 0.2386], ["Co", "1a", 0, 0, 0], ["Co", "1b", 0, 0, 0.5], ["Co", "1c", 0.5, 0.5, 0], ["Zn", "1d", 0.5, 0.5, 0.5]], "relaxed_in": "r²SCAN", "starting_structure": "a calculated one from the Alexandria database"}, "ground_state": {"method": "r²SCAN", "program": "our DFT code", "energy_above_hull_meV_per_atom": 24, "magnetic_order": "ferromagnetic"}, "notes_on_the_results": {"notes": ["Within 1.5 eV of the Fermi level the density of states, per eV and atom and averaged over about 0.1 eV, is highest (1.93) at −1.35 eV. Within 1.5 eV of the Fermi level it is lowest (0.34) at +0.80 eV.", "The remaining notes are on the crystal's structure and ground state.", "Another structure of this formula, one built by analogy with a form of Sc₄Co₃Cu, in space group P4/mmm too but with its atoms arranged differently, lies 23 meV per atom below the crystal."]}, "run_times": {"this_property": ["Our DFT code, r²SCAN single point with density of states (8 atoms, 384 k-points, 2,250-point k-mesh for the density of states, spin-polarised): 36 s on 16 vCPUs (AMD EPYC)."]}}